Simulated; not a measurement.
{"compound": "Fe(C5H3BrI)(C5H5)", "formula": "C10H8BrFeI", "g_per_mol": 390.8, "ligands_with_charges_guessed_from_their_bond_lengths": {"C5H3BrI": "Brc1c[cH-]cc1I, bound by 5 C", "C5H5": "c1cc[cH-]c1, bound by 5 C"}, "crystal": "The start is a measured structure (at 100 K, Zirakzadeh et al., 2013, doi:10.1021/om3012147; COD 4080085). As it's used here, it's in P2_12_12_1 and is made of molecules, with 4 C10H8BrFeI in a primitive cell.", "method": "Plane-wave PAW DFT in VASP 6.6.1, at 520 eV, without spin–orbit coupling. rev-vdW-DF2 relaxed the crystal, with its cell and in its starting symmetry unless a mode at Γ proved clearly unstable, and the free molecule. r²SCAN-D4, r²SCAN+rVV10 and, in all but the dearest crystals, PBE0-D4 are single points on those structures. The compound is taken to stay this crystal and to evaporate whole: melting, other crystal forms, the loss of a ligand and decomposition weren't calculated, so a value doesn't show that it can be sublimed. Each molecule is in a cube that keeps it over 9 Å from its images, with a dipole correction. The crystal's k-mesh is 2×2×2 for its energies, in a primitive cell of 9.7×10.3×10.4 Å. PBE0's exact exchange is cut off at 7 Å in both phases. No larger or smaller molecule was tried in the vapour. Every method shares rev-vdW-DF2's harmonic vibrations. The crystal has no thermal expansion or disorder, which overstates the entropy of sublimation and the pressure. The gas is ideal, with one conformer and any mirror image. Above its melting point the real pressure is the liquid's, which is lower. The vibrations come from finite differences, of 0.007 Å in the gas and 0.007 Å in the crystal, in a cell of 168 atoms at one k-point, with Phonopy and no dipole–dipole correction. Imaginary modes count as real, and none as under 8 cm⁻¹. By our own approximation, each group that can turn has a weak further spring, so that its entropy tends to a free rotor's and doesn't grow without limit.", "known_errors": ["In a check against measurements, rev-vdW-DF2 met our marks for enthalpies and temperatures, but missed our mark for changes between like compounds. They're mostly halides, carbonyls, cyclopentadienyls and β-diketonates, with no amide or alkoxide. Some vibrations, single points and gases' shapes were redone after its first scores.", "On 69 measured crystals the enthalpy's mean error was 13% in rev-vdW-DF2, 13% in r²SCAN-D4, 19% in r²SCAN+rVV10 and 11% in PBE0-D4, with biases of +8%, +3%, +17% and +3%. Part of that is the measurements', as two of one compound differ by 13% on average, in the 39 that have several. In rev-vdW-DF2 the change between 92 like pairs was off by 14 kJ/mol (81% of its mean size), with the right sign in 40 of the 53 changes of 10 kJ/mol or more.", "On 29, the kelvins at which a measured pressure is reached were off by 8%, 12%, 8% and 12%, in that order of methods, and the pressures by a mean 1.0, 1.6, 1.0 and 1.7 powers of ten. For the 16 metal-organics, hypothetical packings included, log10 of the calculated pressure over the measured one averaged +1.2, +1.9, +0.1 and +2.4, and 9 M(acac)3's entropies of sublimation were 12 to 20% too high, which r²SCAN+rVV10's high enthalpies offset.", "Hypothetical packings were off by 24% in 25 enthalpies and 15% in 6 temperatures, in rev-vdW-DF2. The worst temperature, ZrBr4's, was off by -44%.", "A second DFT program, our DFT code, repeated 44 early crystals' static energies on the same structures. It differed by a mean 1.5% in r²SCAN+rVV10, but was always lower in rev-vdW-DF2: by 4 to 7% for compounds with carbon, and by up to 18% for halides.", "In small crystals, 680 eV (six tested) or finer grids (five) moved the static energies by 0.6% at most. Another 3 Å on the least vacuum and the mesh's least repeat (eleven) moved them by up to 0.3%, or 2% in SbI3. A larger cell for the vibrations moved six crystals' entropies by up to 1.6%, and their lowest optical modes by up to 7%, but in 39 whose first cell had forces of over 0.04 eV/Å it moved the entropy by up to 6%, and in 17 of those a low mode by 10 to 58%. ", "For a random 30 early molecules of over 35 atoms, a longer search of the gas's shapes, from another seed, gained at most 0.6 kJ/mol (0.3% of the static energy). "], "spin": {"net_unpaired_electrons": "0", "about": "No other spin of the crystal's own molecule was calculated."}, "sublimation": [{"change": "Fe(C5H3BrI)(C5H5), crystal → Fe(C5H3BrI)(C5H5), gas", "static_energy_kJ_per_mol": {"rev-vdW-DF2": 100.1, "r²SCAN-D4": 87.3, "r²SCAN+rVV10": 101.9, "PBE0-D4": 94.8, "range": "14.6 kJ/mol, 15% of their mean size"}, "enthalpy_at_298_K_kJ_per_mol": {"rev-vdW-DF2": 95.7, "r²SCAN-D4": 83.0, "r²SCAN+rVV10": 97.5, "PBE0-D4": 90.5, "range": "14.5 kJ/mol, 16% of their mean size"}, "entropy_at_298_K_and_1_bar_J_per_mol_K": 207, "zero_point_change_kJ_per_mol": -1.2}], "vapour_pressure_over_the_crystal": {"°C": [25, 50, 100, 150], "log10_Pa": {"r²SCAN-D4": [1.3, 4.2, 5.5], "r²SCAN+rVV10": [-1.3, 0.0, 2.1, 3.7], "PBE0-D4": [0.0, 1.2, 3.1, 4.6]}, "K_at_which_it_is_133_Pa_(1_Torr)": {"rev-vdW-DF2": 366, "r²SCAN-D4": 317, "r²SCAN+rVV10": 373, "PBE0-D4": 345, "range": "56 K, 16% of their mean size"}}, "parts_of_the_first_static_energy_kJ_per_mol": {"parting_the_rigid_molecules_in_rev-vdW-DF2": 102.3, "their_relaxing_in_the_gas_in_rev-vdW-DF2": -2.2, "the_D4_term_of_r²SCAN-D4": 55.3, "the_D4_term_of_PBE0-D4": 100.1}, "in_rev-vdW-DF2": {"mean_bonds_Å": {"measured": {"Fe–C": 2.042}, "relaxed_crystal": {"Fe–C": 2.031}, "gas": {"Fe–C": 2.029}}, "crystal": {"density_g_per_cm3": 2.519, "short_contacts_between_molecules_Å": {"I···Br": 3.52, "C···H": 2.72, "Br···C": 3.42}, "lowest_optical_modes_at_Γ_cm-1": "28 28 31 32 35 38 38 39 39 44 46 46", "space_group": "P2_12_12_1", "hall_symbol": "P 2ac 2ab", "cell_Å_and_degrees": [9.665, 10.281, 10.371, 90.0, 90.0, 90.0], "fractional_sites": "I 0.8132 0.5818 0.4163; Br 0.5497 0.6686 0.6587; Fe 0.4562 0.4446 0.4127; C 0.3521 0.6002 0.3395; C 0.2573 0.5001 0.3786; C 0.4432 0.5462 0.2442; C 0.2897 0.3846 0.3071; C 0.4041 0.4132 0.2238; C 0.5063 0.2894 0.5259; C 0.4602 0.3974 0.6027; C 0.6231 0.3301 0.4503; C 0.5492 0.5050 0.5738; C 0.6499 0.4642 0.4801; H 0.3561 0.6983 0.3792; H 0.1774 0.5096 0.4523; H 0.5303 0.5960 0.1990; H 0.2384 0.2909 0.3166; H 0.4544 0.3451 0.1584; H 0.4585 0.1933 0.5237; H 0.3719 0.4004 0.6680; H 0.6797 0.2713 0.3806"}, "gas": {"Fe(C5H3BrI)(C5H5)": {"search": "The learned potential OrbMol-v2 relaxed 16 shaken starts, with any groups turned, and no other isomer tried. DFT relaxed the shape that it has in the crystal's start, and the potential's lowest. They ended within 0.3 kJ/mol. One ring was then turned halfway to its next atom and it was relaxed again, which gained under 0.3 kJ/mol, if anything.", "ligand_atoms_at_bonding_distance": "Fe has 10 C", "dipole_D": 2.63, "symmetry_within_0.3_Å": {"symmetry_number": 1, "is_chiral": true}, "lowest_modes_cm-1": "30 64 75 89 186 205 238 302 317 350 401 408", "structure_Å": "I 0.593 2.199 -0.263; Br 1.759 -1.286 -1.263; Fe -1.150 -0.941 0.708; C -1.843 -0.474 2.568; C -0.413 -0.404 2.528; C -2.231 -1.806 2.206; C 0.084 -1.690 2.143; C -1.038 -2.558 1.944; C -2.363 -0.925 -0.934; C -1.175 -1.688 -1.182; C -1.982 0.405 -0.562; C -0.053 -0.823 -0.958; C -0.548 0.473 -0.575; H -2.517 0.347 2.803; H 0.188 0.486 2.703; H -3.251 -2.174 2.120; H 1.128 -1.947 1.975; H -0.994 -3.596 1.621; H -3.382 -1.303 -0.987; H -1.117 -2.735 -1.469; H -2.649 1.223 -0.299"}}}, "run_times": ["r²SCAN single point on a molecule, to choose its spin, in VASP (21 atoms): 49 s on 16 vCPUs (AMD EPYC).", "rev-vdW-DF2 relaxation of a crystal and its cell in VASP (84 atoms): 458 s on 16 vCPUs (AMD EPYC).", "rev-vdW-DF2 force constants of a crystal by finite differences in VASP, 3 runs (168 atoms): 7,920 to 10,074 s each on 16 vCPUs (AMD EPYC).", "phonons and free energies from the force constants, in Phonopy (84 atoms): 5 s on 4 vCPUs (AMD EPYC).", "single points on a crystal, up to r²SCAN+rVV10, in VASP (84 atoms): 376 s on 16 vCPUs (AMD EPYC).", "single points on a crystal, up to PBE0, in VASP (84 atoms): 2,705 s on 16 vCPUs (Intel Xeon).", "rev-vdW-DF2 single point on a molecule in its crystal's shape, in VASP (21 atoms): 136 s on 16 vCPUs (AMD EPYC).", "a search of a molecule's shapes, with the learned potential OrbMol-v2 (21 atoms): 37 s on 8 vCPUs (Intel Xeon).", "rev-vdW-DF2 relaxation of a molecule in VASP, 3 runs (21 atoms): 883 to 1,147 s each on 16 vCPUs (AMD EPYC, Intel Xeon).", "rev-vdW-DF2 force constants of a molecule by finite differences in VASP, 2 runs (21 atoms): 1,494 to 1,741 s each on 16 vCPUs (AMD EPYC).", "single points on a molecule, up to r²SCAN+rVV10, in VASP (21 atoms): 222 s on 16 vCPUs (Intel Xeon).", "single points on a molecule, up to PBE0, in VASP (21 atoms): 145 s on 16 vCPUs (Intel Xeon)."]}